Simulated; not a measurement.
{"formula": "LaNiRhSnAs", "space_group": "P4/nmm", "property": "orbital make-up of the electronic states", "method": {"name": "r²SCAN, with Löwdin's projections of the states", "program": "our DFT code", "known_error": "In our tests on 61 crystals, our DFT code and VASP agreed within 0.05 eV on a centre and 1 point on a share nine times in ten, but another choice of orbitals often changes a share by 10 to 60% of itself, and typically moves a centre by 0.1 eV, or by 0.3 for an early metal's d and 0.7 for a metal's p."}, "notes": ["Our DFT code projects the states on free atoms' orbitals, made orthogonal by Löwdin's method, and our own script averages over energy, so counts and shares are approximate.", "A shell's centre is the mean energy of the middle 80% of its filled states, over all its element's atoms, and its marks are the means around their 10% and 90% points. Its count includes its share of the bonds, so a formally empty shell has one too.", "Energies are from the Fermi level, and states are counted down to −12 eV, or −17 for La 5d, Sn 5s, Sn 5p, As 4s and As 4p. A shell may have gaps between its marks, so its centre is a mean and needn't be a level. Weight in a distant band can pull a mark far out, and the centre too.", "Densities of states are of both spins, and are converged to about 5%, except beside narrow peaks and in dips. Those at the Fermi level are averaged over about 0.1 eV, so beside a steep edge they take in its tail.", "The rest of the states lies in shells that aren't named, such as most elements' outer s, or in no orbital, as between the atoms. Most metals' empty p shells aren't projected on, so their neighbours' counts and shares take in part of that weight.", "The d shell of La is wide enough to take in part of the neighbours' states, so its weight in the filled states and at the Fermi level can be too high.", "The f shell of La is empty in the free atom, so its count is mixed in from other states, and its weight in the filled states and at the Fermi level depends much on the projection.", "These states are calculated without spin–orbit coupling, which would split Sn 5p."], "structure": {"origin_choice": 2, "cell": {"a": 4.321, "c": 10.359}, "sites": [["La", "2c", 0.25, 0.25, 0.222], ["Ni", "2a", 0.75, 0.25, 0], ["Rh", "2c", 0.25, 0.25, 0.6507], ["Sn", "2b", 0.75, 0.25, 0.5], ["As", "2c", 0.25, 0.25, 0.8869]], "relaxed_in": "r²SCAN", "starting_structure": "a calculated one from the Open Quantum Materials Database"}, "values": {"filled_shells": {"La 5d": {"electrons_per_atom": 2.1, "centre_eV": -2.61, "lower_mark_eV": null, "upper_mark_eV": -0.3}, "La 4f": {"electrons_per_atom": 0.2, "centre_eV": -1.77, "lower_mark_eV": -4.7, "upper_mark_eV": -0.2}, "Ni 3d": {"electrons_per_atom": 8.9, "centre_eV": -1.66, "lower_mark_eV": -3.3, "upper_mark_eV": -0.5}, "Rh 4d": {"electrons_per_atom": 8.5, "centre_eV": -2.48, "lower_mark_eV": -4.4, "upper_mark_eV": -1.0}, "Sn 5s": {"electrons_per_atom": 1.3, "centre_eV": -8.04, "lower_mark_eV": -10.2, "upper_mark_eV": -3.3}, "Sn 5p": {"electrons_per_atom": 2.6, "centre_eV": -3.47, "lower_mark_eV": null, "upper_mark_eV": -0.6}, "As 4s": {"electrons_per_atom": 1.5, "centre_eV": -11.62, "lower_mark_eV": -12.1, "upper_mark_eV": -8.7}, "As 4p": {"electrons_per_atom": 3.7, "centre_eV": -3.96, "lower_mark_eV": -5.4, "upper_mark_eV": -1.1}}, "states_at_the_fermi_level_per_eV_per_atom": 0.57, "mean_states_per_eV_per_atom_in_ranges_from_the_fermi_level": {"−1.5 to 0 eV": 0.93, "−0.3 to 0 eV": 0.7, "0 to 0.3 eV": 0.51, "0 to 1.5 eV": 0.38}, "shares_at_the_fermi_level_percent": {"Ni 3d": 23, "La 5d": 22, "Rh 4d": 19, "As 4p": 13, "Sn 5p": 11, "La 4f": 4, "Sn 5s": 2, "As 4s": 1, "the rest": 6}, "states_at_the_fermi_level_per_eV_per_atom_of_its_element": {"La 5d": 0.61, "La 4f": 0.11, "Ni 3d": 0.65, "Rh 4d": 0.53, "Sn 5s": 0.051, "Sn 5p": 0.32, "As 4s": 0.026, "As 4p": 0.37}}, "ground_state": {"method": "r²SCAN", "program": "our DFT code", "energy_above_hull_meV_per_atom": 63, "magnetic_order": "none"}, "notes_on_the_results": {"notes": ["Part of La 5d lies far down, among the s bands, which pull its lower mark down to −7.9 eV, so that isn't given as a value.", "Part of Sn 5p lies far down, among the s bands, which pull its lower mark down to −7.4 eV, so that isn't given as a value.", "Within 1.5 eV of the Fermi level the density of states, per eV and atom and averaged over about 0.1 eV, is highest (2.26) at the lower end of that range. Within 1.5 eV of the Fermi level it is lowest (0.28) at +1.35 eV."]}, "run_times": {"this_property": ["Our DFT code, r²SCAN single point with density of states (10 atoms, 256 k-points, 1,575-point k-mesh for the density of states): 19 s on 16 vCPUs (AMD EPYC)."]}}